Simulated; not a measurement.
{"formula": "Hf4SnC2S", "space_group": "P-6m2", "property": "relaxed structure and formation energy", "method": {"name": "r²SCAN", "program": "dft", "known_error": "On alloys and other crystals with few anions or none in our tests, it missed measured formation enthalpies by 0.05 eV per atom and volumes by 1.5% on average. Its competing phases and elements may have used any of our builds. Put on one zero, their energies agreed within 0.13 meV per atom in nine of ten, but about one magnetic run in fifty ended in another state."}, "notes": ["A learned potential took the relaxation's first steps, and DFT finished it. No distortion of lower symmetry was looked for, except any that an order of spins or orbitals brings, so the crystal may be unstable against one.", "The values with spin–orbit coupling rest on a further run, with no atom moved. All the others leave it out.", "The hull is built from a list of measured and predicted phases of these elements, in the same method. Most of those were relaxed by a learned potential and then loosely by DFT, which in a few left the potential's cell as it was.", "In our tests the cohesive energies of 22 transition metals missed by 0.4 eV per atom on average, and a compound carries its elements' errors in proportion.", "The states at the Fermi level are averaged over about 0.1 eV.", "A label such as Hf1 counts that element's sites, in the structure's order.", "Our list of phases has no other structure of this formula, so none was compared."], "structure": {"cell": {"a": 3.349, "c": 13.253}, "sites": [["Hf", "2g", 0, 0, 0.3639], ["Hf", "2h", "1/3", "2/3", 0.1801], ["Sn", "1a", 0, 0, 0], ["C", "2i", "2/3", "1/3", 0.2719], ["S", "1d", "1/3", "2/3", 0.5]], "relaxed_in": "r²SCAN", "before_relaxation": {"source": "a calculated one from the Open Quantum Materials Database", "space_group": "P-6m2", "cell": {"a": 3.354, "c": 13.3}, "sites": [["Hf", "2g", 0, 0, 0.3645], ["Hf", "2h", "1/3", "2/3", 0.1807], ["Sn", "1a", 0, 0, 0], ["C", "2i", "2/3", "1/3", 0.2718], ["S", "1d", "1/3", "2/3", 0.5]]}}, "values": {"formation_energy_eV_per_atom": -1.162, "energy_above_hull_meV_per_atom": 0, "cohesive_energy_eV_per_atom": 7.02, "band_gap_eV": 0.0, "states_at_fermi_level_per_eV_per_atom": 0.33, "unenhanced_sommerfeld_coefficient_mJ_per_K2_per_mol_of_atoms": 0.79, "density_g_per_cm3": 11.47, "volume_Å3_per_atom": 16.09, "magnetic_order": "none", "formation_energy_with_spin_orbit_eV_per_atom": -1.161, "band_gap_with_spin_orbit_eV": 0.0, "states_at_fermi_level_with_spin_orbit_per_eV_per_atom": 0.33, "dimensions_of_bonding": 3, "is_polar": false, "nearest_neighbours_Å": {"Hf–C": 2.28, "Hf–S": 2.64, "Hf–Sn": 3.07}, "neighbours": {"Hf1": "3 C at 2.29 Å, 3 S at 2.64 Å and 10 Hf (3 at 3.11, 6 at 3.35 and 1 at 3.61 Å) [HfC₃S₃ octahedron, angles 79 to 94°]", "Hf2": "3 C at 2.28 Å, 3 Sn at 3.07 Å and 9 Hf (3 at 3.11 and 6 at 3.35 Å)", "Sn": "6 Hf at 3.07 Å and 6 Sn at 3.35 Å [anticuboctahedron]", "C": "6 Hf (3 at 2.28 and 3 at 2.29 Å)", "S": "6 Hf at 2.64 Å"}, "lowest_mixture_of_other_formulas": [{"formula": "Hf2CS", "space_group": "P6_3/mmc", "share_of_atoms": 0.5, "formation_energy_eV_per_atom": -1.489, "structure_is_from": "the Materials Project"}, {"formula": "Hf2SnC", "space_group": "P6_3/mmc", "share_of_atoms": 0.5, "formation_energy_eV_per_atom": -0.833, "structure_is_from": "the Materials Project"}], "energy_above_that_mixture_meV_per_atom": -1}, "notes_on_the_results": {"notes": ["Through its 3 C and 3 S, Hf1 shares a face with 1 Hf, edges with 9 Hf, and corners with 9 Hf (Hf–C/S–Hf 137 to 180°). Through its 3 C, Hf2 shares edges with 3 Hf, and corners with 9 Hf (Hf–C–Hf 94 to 180°). That count leaves out Sn.", "The formation energy is relative to hcp Hf, grey Sn, graphite and orthorhombic S₈.", "No lower state came from starting with parallel spins."]}, "run_times": {"relaxation_and_ground_state": ["The learned potential PET-MAD, first guess at the structure, which DFT may not use (8 atoms): 14 s on 4 vCPUs (AMD EPYC).", "r²SCAN single point, 5 runs (8 atoms): from 8 s (363 k-points, light settings) to 22 s (900 k-points) on 4 vCPUs (AMD EPYC), summing to 70 s.", "r²SCAN relaxation (8 atoms, 363 k-points, 5 steps): 20 s on 4 vCPUs (AMD EPYC).", "r²SCAN relaxation (8 atoms, 900 k-points, 4 steps): 14 s on 16 vCPUs (AMD EPYC).", "r²SCAN single point with band energies (8 atoms, 432 k-points, bands at 150 k-points): 29 s on 4 vCPUs (AMD EPYC).", "r²SCAN single point with density of states (8 atoms, 243 k-points, 1,944-point k-mesh for the density of states): 21 s on 4 vCPUs (AMD EPYC).", "r²SCAN+SOC single point with density of states (8 atoms, 243 k-points, 1,944-point k-mesh for the density of states): 30 s on 16 vCPUs (AMD EPYC).", "Together these used 22 vCPU-minutes."]}}